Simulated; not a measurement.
{"formula": "RuIr3O8", "space_group": "Immm", "property": "dilute substitutional solute", "of": {"solute": "Al"}, "method": {"name": "r²SCAN supercell, relaxed in a fixed cell and corrected for its strain", "program": "dft", "known_error": "In pure non-magnetic metals, plain r²SCAN missed 22 measured heats of solution by 0.13 eV on average and up to 0.5, 32 changes of volume by 0.6 Å³ and up to 3.8, with transition metals' the worst, and 18 bindings with a vacancy by 0.07 eV and up to 0.2, and all three heats at saturation were 0.3 to 0.7 eV too high; no compound was checked; no magnet was checked in this functional."}, "notes": ["One atom of Al took the place of one of Ru or Ir or O in a ferromagnetic supercell of 96 atoms that repeats every 11.0 Å, and the atoms were relaxed in the fixed cell. Each of six unlike sites was calculated.", "No site between the atoms was calculated. Each relaxation kept its starting symmetry, so a lower form with less would have been missed. Zero-point motion and the entropy of vibrations are left out.", "An element's sites are numbered in the order in which the structure lists them.", "The values leave out spin–orbit coupling.", "The remaining notes are on the crystal's structure and ground state.", "Without a U, r²SCAN can turn an insulating oxide or halide with moments into a metal.", "The magnetic orders were compared without spin–orbit coupling, which is strong on Ru, and can change which is lowest.", "r²SCAN can give a metal moments that are too large, or that the real one lacks, and can choose the wrong order."], "structure": {"cell": {"a": 6.301, "b": 6.342, "c": 6.346}, "sites": [["Ru", "2a", 0, 0, 0], ["Ir", "2b", 0, 0.5, 0.5], ["Ir", "4f", 0.2509, 0.5, 0], ["O", "4i", 0, 0, 0.3077], ["O", "4j", 0.5, 0, 0.3081], ["O", "8n", 0.2493, 0.1918, 0]], "relaxed_in": "r²SCAN", "starting_structure": "an ordered model of a disordered alloy, made by putting other elements into a structure from the Materials Project or the Crystallography Open Database and relaxing it with the learned potential PET-OMat"}, "values": {"replaces": "Ru", "heat_of_solution_from_its_element_eV": -6.31, "chemical_potential_of_the_replaced_atom_for_that_heat_from_its_element_eV": -1.47, "heat_of_solution_at_saturation_eV": 0.31, "change_of_volume_Å3_per_solute_atom": -4.6}, "ground_state": {"method": "r²SCAN", "program": "dft", "energy_above_hull_meV_per_atom": 0, "magnetic_order": "ferromagnetic"}, "notes_on_the_results": {"notes": ["Its heat of solution on Ru is −6.31 eV, counted from fcc Al (space group Fm-3m), so dissolving it gives off heat. That is for the growth of the host that favours the solute most, with a chemical potential, counted from the element at 0 K, of −1.47 eV for Ru, in equilibrium with O₂ gas at 1000 K and 1 bar and solid IrO₂ from the Materials Project. It would be −6.16 eV on Ir1, −6.16 eV on Ir2, 2.79 eV on O3, 4.71 eV on O2 and 5.06 eV on O1, in the growth that favours each. So those differences aren't site preferences. In a growth in which the host is poorest in Ru, the Al prefers the site of Ru to that of Ir1 by 0.15 eV. In a growth in which the host is poorest in Ir, the Al prefers the site of Ru to that of Ir1 by 0.13 eV. In a growth in which the host is poorest in O, the Al prefers the site of Ru to that of Ir1 by 0.13 eV. At saturation the heat on Ru is 0.31 eV, with chemical potentials, counted from the elements at 0 K, of −6.62 eV for Al and −1.47 eV for Ru, in equilibrium with O₂ gas at 1000 K and 1 bar, solid IrO₂ from the Materials Project and solid Al₂O₃ from the Materials Project. The higher that is, the less dissolves.", "Relaxing moves the nearest atoms: 6 O by 0.05 Å inwards on average. By the cell's stress and the host's bulk modulus, each atom of Al would shrink the crystal by 4.6 Å³, or 44% of a mean atom's volume. For the fixed cell's strain, 0.01 eV has been taken off its energy there. The Al has next to no moment. It changes the crystal's net moment by −1.14 μB."]}, "run_times": {"this_property": ["Choice of a supercell: 3 s on 16 vCPUs (AMD EPYC).", "r²SCAN single point, 5 runs (spin-polarised): from 22 s (12 atoms, 1,536 k-points) to 8.9 min (96 atoms, 192 k-points) on 16 vCPUs (AMD EPYC), summing to 18 min.", "r²SCAN single point, 4 runs (96 atoms, 192 k-points, spin-polarised): 7.1 to 12 min each on 32 vCPUs (AMD EPYC), summing to 35 min.", "r²SCAN relaxation in a fixed cell, 12 runs (96 atoms, 3×3×3 k-mesh, spin-polarised): from 1.8 min (5 steps) to 17 min (20 steps) on 16 vCPUs (AMD EPYC), summing to 64 min.", "Together these used 41 vCPU-hours.", "Its runs, timed or not, include those on the perfect crystal, but not any shared ones behind its elements' energies and its competing phases."]}}